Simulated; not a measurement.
{"formula": "Sc3AgAu2", "space_group": "P4/mmm", "property": "vacancy", "of": {"defect": "Ag vacancy", "charge": 0}, "method": {"name": "r²SCAN supercell, relaxed in a fixed cell", "program": "dft", "known_error": "In 25 pure metals the vacancy's energy was 0.3 eV from the measured one on average and up to 1.1 eV off; no alloy or metallic compound was checked, and of magnetic compounds only two oxides, whose O vacancies were 0.3 and 0.9 eV too high."}, "notes": ["It is in a supercell of 48 atoms that repeats every 9.6 Å.", "In the compound the chemical potential of Ag is at most its element's, and wherever it is lower, the vacancy costs less by as much.", "The values leave out spin–orbit coupling."], "caution": "Some of these results are doubtful; see the notes after them.", "structure": {"cell": {"a": 3.401, "c": 10.134}, "sites": [["Sc", "1a", 0, 0, 0], ["Sc", "2g", 0, 0, 0.3295], ["Ag", "1d", 0.5, 0.5, 0.5], ["Au", "2h", 0.5, 0.5, 0.1668]], "relaxed_in": "r²SCAN", "starting_structure": "a calculated one from the Alexandria database"}, "values": {"formation_energy_with_its_atom_put_in_its_element_eV": 1.26, "the_same_with_no_atom_moved_eV": 1.41, "element_as": "fcc Ag (space group Fm-3m)", "change_of_net_moment_muB": 0.0}, "ground_state": {"method": "r²SCAN", "program": "dft", "energy_above_hull_meV_per_atom": 16, "magnetic_order": "none"}, "notes_on_the_results": {"notes": ["Relaxing moves the nearest atoms: 8 Sc by 0.07 Å inwards; 2 Au by 0.11 Å outwards; 4 Ag by 0.05 Å outwards.", "One Au lies 7.6 Å away, about as far as the supercell reaches, yet its bond to one Au, which is 7.6 Å from the defect, goes from 3.38 to 3.22 Å. So the distortion may be that of the defect and its copies together, and a lone one's may differ. A learned potential (PET-OMat) gave DFT its first guess, and found no other low minimum by pushing the atoms around this vacancy."]}, "run_times": {"this_property": ["The learned potential PET-OMat, relaxations of a supercell with a vacancy (47 atoms, 1 defect position): 21 s on 16 vCPUs (AMD EPYC).", "r²SCAN relaxation in a fixed cell, 2 runs (3×3×3 k-mesh, 6 steps): 31 s (48 atoms) and 38 s (47 atoms) on 16 vCPUs (AMD EPYC).", "r²SCAN single point, 4 runs (47 atoms): from 13 s (3×3×3 k-mesh) to 48 s (3×3×3 k-mesh, spin-polarised) on 16 vCPUs (AMD EPYC), summing to 2.5 min.", "r²SCAN single point, 2 runs (6 atoms): 4 s (216 k-points) and 9 s (1,200 k-points) on 4 vCPUs (AMD EPYC).", "Together these used 65 vCPU-minutes.", "Its runs, timed or not, include those on the perfect crystal, but not any shared ones behind its element's energy."]}}